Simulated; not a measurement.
{"formula": "Ba2CaPd4Sn3", "space_group": "P-4m2", "property": "plasma frequency and Fermi velocity", "method": {"name": "r²SCAN", "program": "The DFT code and BoltzTraP2 26.3.1", "known_error": "In our tests on 28 metals, its plasma frequencies missed the measured ones by 13% in the median and were mostly too high, most of all in the magnets Fe and FeSn, at 1.7 and 2.6 times the measured."}, "notes": ["BoltzTraP2 interpolated the bands from 216 irreducible k-points. The sums over the Fermi surface are at 300 K, without spin–orbit coupling. The plasma frequency is Drude's, unscreened. All electrons are taken to have one mean free path λ, which isn't calculated. Correlations that make electrons heavier are left out."], "structure": {"cell": {"a": 4.75, "c": 11.172}, "sites": [["Ba", "2g", 0, 0.5, 0.2643], ["Ca", "1a", 0, 0, 0], ["Pd", "1c", 0.5, 0.5, 0.5], ["Pd", "1d", 0, 0, 0.5], ["Pd", "2g", 0, 0.5, 0.8581], ["Sn", "1b", 0.5, 0.5, 0], ["Sn", "2g", 0, 0.5, 0.615]], "relaxed_in": "r²SCAN", "starting_structure": "a calculated one from the Alexandria database"}, "values": {"plasma_frequency_eV": 3.16, "rms_fermi_velocity_1e5_m_per_s": 3.99, "resistivity_times_mean_free_path_1e-16_ohm_m2": 21.4, "lowest_plasma_frequency_eV": 2.2, "highest_plasma_frequency_eV": 3.55, "resistivity_times_mean_free_path_along_best_axis_1e-16_ohm_m2": 17.5, "resistivity_times_mean_free_path_along_worst_axis_1e-16_ohm_m2": 39.0}, "ground_state": {"method": "r²SCAN", "program": "dft", "energy_above_hull_meV_per_atom": 40, "magnetic_order": "none"}, "notes_on_the_results": {"notes": ["The plasma frequency is 3.55 eV in the ab plane and 2.20 along c, with a root mean square of 3.16. On their own k-mesh, these sums have 0.61 states per eV and atom at the Fermi level.", "The resistivity times λ is 17.5 × 10⁻¹⁶ Ω m² in the ab plane and 39.0 along c, with a harmonic mean of 21.4."]}, "run_times": {"this_property": ["r²SCAN single point with band energies (10 atoms, 192 k-points, bands at 40 k-points): 38 s on 4 vCPUs (Intel Xeon).", "r²SCAN single point with band energies, 4 runs (10 atoms, 192 k-points): from 15 s (bands at 92 k-points) to 42 s (bands at 320 k-points) on 16 vCPUs (AMD EPYC), summing to 1.9 min.", "BoltzTraP2, band interpolation and Boltzmann transport, 3 runs (10 atoms, 7 bands): from 4 s (40 irreducible k-points) to 4 s (216 irreducible k-points) on 4 vCPUs (Intel Xeon), summing to 12 s.", "Together these used 34 vCPU-minutes."]}}